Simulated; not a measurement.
{"formula": "SrCoSn3", "space_group": "I4mm", "property": "plasma frequency and Fermi velocity", "method": {"name": "r²SCAN", "program": "The DFT code and BoltzTraP2 26.3.1", "known_error": "In our tests on 28 metals, its plasma frequencies missed the measured ones by 13% in the median and were mostly too high, most of all in the magnets Fe and FeSn, at 1.7 and 2.6 times the measured."}, "notes": ["BoltzTraP2 interpolated the bands from 153 irreducible k-points. The sums over the Fermi surface are at 300 K, without spin–orbit coupling. The plasma frequency is Drude's, unscreened. All electrons are taken to have one mean free path λ, which isn't calculated. Correlations that make electrons heavier are left out.", "The remaining notes are on the crystal's structure and ground state.", "r²SCAN puts the magnetic metals Cr, Fe and Co too low in energy beside many of their compounds, so one that has been made can seem unstable, most of all where that element is among its competing phases. r²SCAN puts grey tin, the reference for Sn, about 0.1 eV per atom too far below white tin, the metal (against the real difference in Mehl et al., arXiv:2010.07168). So a metal's formation energy can be about 0.1 eV too high for each Sn atom, as our fit to measured intermetallics also finds, with a wide scatter. That changes its energy above the hull only where elemental Sn is a competing phase."], "structure": {"cell": {"a": 4.713, "c": 10.904}, "sites": [["Sr", "2a", 0, 0, 0], ["Co", "2a", 0, 0, 0.3359], ["Sn", "2a", 0, 0, 0.5595], ["Sn", "4b", 0, 0.5, 0.2504]], "relaxed_in": "r²SCAN", "starting_structure": "a calculated one, made by putting other elements into a structure from the Materials Project or the Crystallography Open Database and relaxing it with the learned potential PET-OMat"}, "values": {"plasma_frequency_eV": 3.31, "rms_fermi_velocity_1e5_m_per_s": 4.87, "resistivity_times_mean_free_path_1e-16_ohm_m2": 22.9, "lowest_plasma_frequency_eV": 2.98, "highest_plasma_frequency_eV": 3.88, "resistivity_times_mean_free_path_along_best_axis_1e-16_ohm_m2": 18.4, "resistivity_times_mean_free_path_along_worst_axis_1e-16_ohm_m2": 26.1}, "ground_state": {"method": "r²SCAN", "program": "dft", "energy_above_hull_meV_per_atom": 63, "magnetic_order": "none"}, "notes_on_the_results": {"notes": ["The plasma frequency is 2.98 eV in the ab plane and 3.88 along c, with a root mean square of 3.31. On their own k-mesh, these sums have 0.43 states per eV and atom at the Fermi level.", "The resistivity times λ is 26.1 × 10⁻¹⁶ Ω m² in the ab plane and 18.4 along c, with a harmonic mean of 22.9."]}, "run_times": {"this_property": ["r²SCAN single point with band energies, 3 runs (5 atoms, 400 k-points): from 16 s (bands at 66 k-points) to 46 s (bands at 320 k-points) on 4 vCPUs (AMD EPYC), summing to 87 s.", "BoltzTraP2, band interpolation and Boltzmann transport, 2 runs (5 atoms, 4 bands): 5 s (153 irreducible k-points) and 6 s (66 irreducible k-points) on 4 vCPUs (Intel Xeon).", "Together these used 6.5 vCPU-minutes."]}}